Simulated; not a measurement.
{"material": "amorphous SiO₂/largely crystalline HfO₂ with an oxide layer of 50% Al and 50% Ra", "family": "dipole layers between amorphous silica and largely crystalline hafnia", "design": {"dopant": "Ra", "codopant": "Al", "share": 50}, "added_cations_1e14_per_cm2": {"Al": 3.63, "Ra": 3.63}, "method": "Learned potentials made this structure. NEP89 quenched the two films, and PET-MAD relaxed them, and then, with every mass set to 25 u, melted the middle of the stack at 5000 K, held it at 3200 K for 4.5 ps, cooled it to 1400 K in 9 ps and then to 100 K, and relaxed it. r²SCAN at 500 eV (PAW, Γ point, dipole correction) then relaxed it for up to 12 steps, towards 0.12 eV/Å. Atoms tagged 0 stayed where the potentials put them, and those tagged 2 moved as one body. The undoped stacks' and crystalline oxides' values were calculated beforehand in the DFT code, with the same PAW files. A threshold shift is the vacuum step of a blank, which is the same stack with a layer of HfO₂, less this stack's.", "check_against_measurements": "This method missed its check: for six elements, differences between mean shifts were 0.32 V off, where 0.25 was allowed and predicting no change gives 0.44. That supports a large change's direction, and not its size. The other quantities are unchecked. Measured with Al alone, in other stacks: +40 mV for each 10¹⁴/cm² (Suarez-Segovia et al., IEEE Electron Device Letters), and +0.12 V for 0.56 nm of its oxide (Zheng et al., IEEE Transactions on Electron Devices, 2022). No measured shift was compared for Ra.", "limits": "There is no silicon channel, gate metal or fixed charge, and the layer was put at the interface by hand. The potentials have no explicit long-range electrostatics. PET-MAD's energies favour large dipoles more than r²SCAN's do, so it probably exaggerates differences between layers. The slab's free faces can set its gap. The melt's height is fixed by an assumed volume for each oxide, which the added thickness mostly repeats.", "note": "This is one small glass. Its step scatters from glass to glass by 0.6 to 1.2 V, depending on the layer, so only the mean of many is a prediction. A state's shares are as the DFT code divides it among the atoms, and another division would give other shares.", "zero_of_the_shifts": "The blank only adds HfO₂ to HfO₂, which should shift nothing, yet its vacuum step lies 0.26 ± 0.05 V from that of the stack with no layer, for an unknown cause. So the zero of these shifts is unsure by about that much, and those from the blank were mostly more negative than the measured ones.", "threshold_shift_of_all_cells_V": {"mean": -0.494, "standard_error": 0.077, "cells": 127, "mean_from_the_stack_with_no_layer": -0.227}, "r2SCAN": {"vacuum_step_hafnia_less_silica_eV": -2.325, "slab_gap_eV": 3.287, "highest_filled_state_shares": {"O": 0.94, "Si": 0.05, "Hf": 0.0, "Ra": 0.0, "Al": 0.01}, "lowest_empty_state_shares": {"O": 0.45, "Si": 0.0, "Hf": 0.55, "Ra": 0.0, "Al": 0.0}, "threshold_shift_V": 0.484, "largest_force_left_eV_per_angstrom": 0.082, "dopants": {"Al": {"effective_coordination_number": 3.93, "oxygen_bond_angstrom": 1.762, "share_of_its_oxygens_on_Si": 0.67, "share_of_its_oxygens_on_Hf": 0.33}, "Ra": {"effective_coordination_number": 6.7, "oxygen_bond_angstrom": 2.873, "share_of_its_oxygens_on_Si": 0.48, "share_of_its_oxygens_on_Hf": 0.59}}, "Si_O_Si_bridges": 41, "oxygens_on_one_Si": 14, "O_O_bonds": 0}, "structure_from_the_learned_potentials": {"cell_angstrom": [10.5, 10.5, 30.0], "elements": "O Si O Si O O Si Si O Si O Si O O O O Si O O O O Si Si O O O Si O O O O O Si O O O O Si O O O O Si O O Si Si Si O O O Si O O Si O O O O O O Si Si O O O O O Si Si Si Si O Hf O O Hf O O O Hf Hf O O O Hf O Hf O Hf O O Hf O O O O Hf O O O O O Hf Hf O O Hf Hf O O Hf Hf O Hf O O Hf O O O O O O O O Hf O Hf O Hf O O O O O O Hf O O O Hf Hf Hf Ra O O O O Ra O Al Al O O Ra Al Al O O Ra O", "tags": "001110000111110001010111100110010101011101101011111100110110000000000011112222222112121111212222121111112121222222222121111222211122121211112111111111111111111111", "positions_angstrom": [[10.264, 2.8, 5.732], [2.263, 7.018, 7.276], [3.128, 6.13, 13.708], [6.111, 1.084, 14.818], [3.527, 6.666, 11.18], [3.798, 2.827, 8.521], [10.419, 5.594, 7.772], [8.931, 3.667, 6.241], [3.517, 6.931, 6.273], [4.144, 6.856, 12.652], [5.316, 1.589, 10.214], [3.793, 2.073, 9.968], [7.025, 4.083, 12.094], [2.674, 0.877, 10.071], [2.628, 7.058, 8.857], [5.298, 7.05, 8.097], [6.586, 6.3, 8.689], [7.5, 0.698, 15.607], [7.691, 7.498, 8.754], [9.408, 8.132, 10.756], [1.378, 5.684, 7.093], [2.369, 2.282, 15.36], [4.53, 9.906, 12.752], [9.139, 2.168, 10.035], [0.096, 0.108, 10.951], [4.754, 1.205, 6.58], [3.985, 2.627, 6.917], [5.334, 9.775, 11.342], [8.976, 2.78, 13.46], [5.816, 10.239, 8.55], [1.142, 0.468, 6.362], [3.309, 0.465, 12.613], [9.658, 3.0, 8.802], [0.869, 6.461, 10.966], [2.437, 2.69, 6.368], [1.164, 2.107, 12.464], [10.167, 6.987, 8.548], [6.96, 5.655, 11.75], [3.229, 2.608, 14.001], [5.398, 10.317, 14.098], [7.506, 3.908, 5.454], [2.108, 8.831, 10.828], [6.055, 0.151, 10.137], [3.308, 9.922, 7.672], [5.944, 6.245, 18.837], [5.055, 7.336, 6.51], [1.52, 10.24, 10.257], [9.12, 8.112, 9.115], [6.48, 5.79, 10.22], [3.434, 2.904, 11.332], [9.084, 9.632, 8.643], [9.987, 6.969, 11.759], [1.452, 8.335, 6.768], [1.031, 9.946, 8.769], [2.22, 7.248, 10.416], [8.513, 6.188, 12.051], [5.306, 8.948, 6.286], [0.106, 7.416, 13.202], [5.733, 6.339, 12.671], [5.923, 6.235, 5.644], [10.247, 4.506, 8.954], [1.723, 9.815, 7.347], [6.281, 4.722, 6.216], [6.855, 5.044, 7.705], [4.933, 3.802, 6.288], [8.547, 2.899, 7.623], [9.44, 5.187, 6.55], [0.447, 2.175, 8.217], [0.943, 2.064, 6.647], [4.836, 10.209, 7.245], [2.766, 2.023, 12.539], [7.412, 3.304, 13.455], [7.891, 0.171, 20.975], [1.178, 6.722, 17.615], [0.704, 6.458, 24.482], [0.699, 8.9, 24.544], [9.454, 2.512, 24.121], [2.45, 6.507, 22.524], [4.2, 6.457, 24.481], [2.451, 1.259, 22.54], [2.45, 7.753, 24.113], [4.036, 1.891, 17.673], [2.313, 2.588, 19.079], [9.45, 9.232, 22.73], [6.35, 9.009, 19.86], [5.953, 2.512, 24.121], [4.111, 0.293, 20.945], [6.0, 0.501, 20.265], [3.111, 0.23, 18.546], [2.727, 4.58, 19.54], [5.948, 6.511, 22.523], [5.827, 1.126, 18.379], [0.703, 5.094, 23.005], [2.451, 3.977, 22.724], [7.702, 8.9, 24.546], [0.702, 3.656, 24.54], [8.61, 1.306, 18.731], [9.451, 7.755, 24.114], [3.791, 7.972, 20.308], [9.202, 3.675, 19.535], [0.787, 4.643, 18.375], [0.295, 1.786, 20.321], [0.54, 0.74, 17.806], [9.755, 5.544, 19.885], [4.201, 10.346, 23.022], [0.974, 5.004, 20.906], [9.454, 6.507, 22.527], [0.087, 2.636, 18.305], [7.702, 10.348, 23.024], [5.953, 3.982, 22.726], [7.702, 1.214, 24.498], [2.452, 2.509, 24.122], [0.701, 10.346, 23.022], [9.455, 3.978, 22.722], [7.705, 5.094, 23.003], [0.705, 1.212, 24.498], [4.199, 8.898, 24.542], [8.798, 2.023, 20.68], [4.202, 1.212, 24.497], [4.482, 3.617, 18.726], [4.291, 5.165, 20.832], [0.432, 4.795, 13.571], [9.523, 6.535, 18.095], [5.952, 9.236, 22.734], [7.705, 3.656, 24.536], [5.952, 1.263, 22.54], [5.95, 7.754, 24.113], [9.271, 2.94, 16.809], [6.268, 4.336, 19.527], [5.371, 1.948, 15.988], [4.201, 5.093, 23.005], [2.45, 9.232, 22.731], [7.722, 5.442, 20.751], [9.452, 1.258, 22.541], [6.896, 3.89, 17.71], [7.7, 6.459, 24.476], [1.101, 9.796, 20.806], [2.205, 0.934, 20.284], [0.671, 7.281, 19.747], [2.754, 0.825, 16.069], [4.201, 3.655, 24.538], [7.519, 2.062, 17.211], [2.033, 7.942, 20.959], [5.629, 7.274, 20.423], [9.3, 9.238, 18.918], [1.143, 6.333, 15.706], [4.092, 8.404, 13.133], [7.596, 0.137, 10.63], [6.546, 1.914, 13.477], [9.06, 5.307, 15.738], [1.406, 8.668, 17.34], [9.175, 0.411, 9.834], [1.324, 6.219, 13.957], [7.002, 4.186, 14.73], [2.954, 6.045, 18.254], [9.007, 10.5, 13.102], [1.896, 10.313, 17.287], [0.223, 3.107, 13.548], [2.973, 3.285, 16.486], [6.821, 2.562, 20.434], [4.761, 5.189, 15.974], [0.804, 2.405, 15.084]]}, "structure_after_r2SCAN": {"cell_angstrom": [10.5, 10.5, 30.0], "elements": "O Si O Si O O Si Si O Si O Si O O O O Si O O O O Si Si O O O Si O O O O O Si O O O O Si O O O O Si O O Si Si Si O O O Si O O Si O O O O O O Si Si O O O O O Si Si Si Si O Hf O O Hf O O O Hf Hf O O O Hf O Hf O Hf O O Hf O O O O Hf O O O O O Hf Hf O O Hf Hf O O Hf Hf O Hf O O Hf O O O O O O O O Hf O Hf O Hf O O O O O O Hf O O O Hf Hf Hf Ra O O O O Ra O Al Al O O Ra Al Al O O Ra O", "tags": "001110000111110001010111100110010101011101101011111100110110000000000011112222222112121111212222121111112121222222222121111222211122121211112111111111111111111111", "positions_angstrom": [[10.264, 2.8, 5.732], [2.263, 7.018, 7.276], [3.162, 6.174, 13.677], [6.224, 1.125, 14.755], [3.577, 6.714, 11.158], [3.798, 2.827, 8.521], [10.419, 5.594, 7.772], [8.931, 3.667, 6.241], [3.517, 6.931, 6.273], [4.183, 6.895, 12.634], [5.356, 1.603, 10.2], [3.83, 2.074, 9.959], [7.084, 4.104, 12.084], [2.72, 0.868, 10.07], [2.628, 7.058, 8.857], [5.298, 7.05, 8.097], [6.586, 6.3, 8.689], [7.617, 0.756, 15.552], [7.691, 7.498, 8.754], [9.436, 8.156, 10.742], [1.378, 5.684, 7.093], [2.494, 2.34, 15.308], [4.588, 9.943, 12.756], [9.134, 2.165, 10.025], [0.126, 0.142, 10.938], [4.754, 1.205, 6.58], [3.985, 2.627, 6.917], [5.336, 9.788, 11.324], [9.091, 2.78, 13.372], [5.816, 10.239, 8.55], [1.142, 0.468, 6.362], [3.375, 0.516, 12.644], [9.658, 3.0, 8.802], [0.903, 6.475, 10.976], [2.437, 2.69, 6.368], [1.24, 2.15, 12.453], [10.167, 6.987, 8.548], [6.985, 5.667, 11.738], [3.331, 2.717, 13.954], [5.484, 10.337, 14.094], [7.506, 3.908, 5.454], [2.121, 8.849, 10.832], [6.083, 0.157, 10.134], [3.308, 9.922, 7.672], [6.13, 6.394, 18.718], [5.055, 7.336, 6.51], [1.54, 10.258, 10.246], [9.122, 8.124, 9.106], [6.478, 5.792, 10.218], [3.488, 2.934, 11.3], [9.088, 9.645, 8.638], [10.008, 6.995, 11.739], [1.452, 8.335, 6.768], [1.031, 9.946, 8.769], [2.247, 7.271, 10.415], [8.535, 6.214, 12.031], [5.306, 8.948, 6.286], [0.112, 7.458, 13.185], [5.768, 6.359, 12.674], [5.923, 6.235, 5.644], [10.247, 4.506, 8.954], [1.723, 9.815, 7.347], [6.281, 4.722, 6.216], [6.855, 5.044, 7.705], [4.933, 3.802, 6.288], [8.547, 2.899, 7.623], [9.44, 5.187, 6.55], [0.447, 2.175, 8.217], [0.943, 2.064, 6.647], [4.836, 10.209, 7.245], [2.839, 2.076, 12.525], [7.538, 3.287, 13.403], [8.091, 0.367, 20.907], [1.336, 6.876, 17.535], [0.912, 6.672, 24.413], [0.906, 9.114, 24.475], [9.661, 2.726, 24.052], [2.657, 6.721, 22.454], [4.407, 6.671, 24.411], [2.658, 1.474, 22.47], [2.657, 7.967, 24.043], [4.211, 2.035, 17.597], [2.548, 2.774, 19.076], [9.658, 9.446, 22.661], [6.59, 9.166, 19.766], [6.16, 2.726, 24.052], [4.325, 0.484, 20.875], [6.206, 0.65, 20.166], [3.296, 0.387, 18.491], [2.932, 4.772, 19.446], [6.155, 6.725, 22.454], [6.013, 1.313, 18.308], [0.91, 5.309, 22.936], [2.658, 4.192, 22.655], [7.909, 9.114, 24.476], [0.909, 3.871, 24.471], [8.801, 1.522, 18.612], [9.658, 7.97, 24.045], [4.067, 8.127, 20.255], [9.37, 3.874, 19.462], [0.971, 4.808, 18.344], [0.453, 1.909, 20.197], [0.781, 0.943, 17.712], [9.972, 5.73, 19.814], [4.408, 10.561, 22.952], [1.159, 5.146, 20.863], [9.661, 6.722, 22.458], [0.238, 2.815, 18.171], [7.91, 10.562, 22.955], [6.16, 4.197, 22.657], [7.91, 1.429, 24.429], [2.659, 2.724, 24.053], [0.908, 10.561, 22.953], [9.662, 4.192, 22.653], [7.912, 5.308, 22.934], [0.912, 1.427, 24.429], [4.407, 9.112, 24.473], [8.987, 2.212, 20.573], [4.41, 1.426, 24.428], [4.67, 3.817, 18.588], [4.484, 5.337, 20.761], [0.494, 4.834, 13.626], [9.733, 6.74, 18.071], [6.16, 9.45, 22.665], [7.912, 3.871, 24.467], [6.159, 1.478, 22.47], [6.158, 7.968, 24.043], [9.444, 3.12, 16.691], [6.45, 4.482, 19.391], [5.498, 2.046, 15.902], [4.408, 5.308, 22.936], [2.658, 9.447, 22.662], [7.878, 5.682, 20.678], [9.659, 1.473, 22.472], [7.069, 4.035, 17.597], [7.907, 6.674, 24.407], [1.326, 9.977, 20.74], [2.398, 1.132, 20.208], [0.963, 7.4, 19.726], [2.967, 0.897, 15.986], [4.408, 3.869, 24.469], [7.704, 2.228, 17.061], [2.307, 8.154, 20.879], [5.917, 7.415, 20.316], [9.603, 9.465, 18.915], [1.202, 6.513, 15.647], [4.14, 8.441, 13.132], [7.612, 0.12, 10.632], [6.666, 1.898, 13.39], [9.075, 5.55, 15.665], [1.565, 8.836, 17.312], [9.178, 0.41, 9.85], [1.373, 6.283, 13.918], [7.166, 4.099, 14.733], [3.139, 6.184, 18.107], [9.24, 10.531, 13.153], [2.097, 10.455, 17.221], [0.306, 3.147, 13.548], [3.042, 3.358, 16.448], [7.002, 2.735, 20.351], [4.874, 5.227, 15.905], [0.925, 2.385, 15.045]]}, "run_times": ["melt and quench of 2 cells with the learned potential PET-MAD, 64 runs (162 atoms): 1,942 to 4,843 s each on 4 vCPUs (AMD EPYC, Intel Xeon).", "r²SCAN relaxation, 128 runs (162 atoms): 213 to 3,487 s each on 16 vCPUs (AMD EPYC, Intel Xeon).", "HSE06 single point, 4 runs (162 atoms): 489 to 642 s each on 16 vCPUs (AMD EPYC)."]}